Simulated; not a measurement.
{"formula": "AmTiO3Cl", "space_group": "C2/m", "property": "electric field gradients and quadrupole couplings", "method": {"name": "r²SCAN", "program": "dft", "known_error": "In our tests on 74 crystals, none a known magnet or with a U, 83 quadrupole couplings lay typically 10% from the measured ones, but small ones can be far off, and in four salts with nearly degenerate d orbitals Fe's Mössbauer splittings were mostly 1.6 to 3 times too large."}, "notes": ["The gradients are for atoms at rest. Vzz is the tensor's principal value of largest size. A coupling is the size of eQVzz/h, for the isotope's tabulated quadrupole moment Q (Stone, IAEA, INDC(NDS)-0833, 2021). A site's number counts its element's sites in the structure's order.", "Spin–orbit coupling is left out, which can move the gradients at and beside Am. In our tests it moved some heavy elements' by next to nothing, and Bi's in Bi₂Se₃ by over half.", "The gradients are those of the magnetic state, whose order, uneven filling of the orbitals or slight distortion can give a site a gradient or an asymmetry that the structure's symmetry forbids. Where it makes a site's atoms differ, the largest is given. An NQR line leaves out the hyperfine field of that order, which would split it.", "The remaining notes are on the crystal's structure and ground state.", "Nearly all the compounds of Am from which the hull is built are copies of like elements' compounds, so a missing competing phase is likelier than usual.", "A partly filled 5f shell has several states in r²SCAN, and a calculation can end in one that is up to 0.1 eV per atom above the lowest, with another gap and another ranking of the magnetic orders. In our tests against measurement, r²SCAN bound trivalent americium too weakly, by about 0.8 eV for each Am atom, and tetravalent by 0.4. So it can make americium divalent where it really isn't.", "The ground state's moments on americium are the spins alone, without the orbital moments that spin–orbit coupling brings. In trivalent americium, the usual kind, the orbital moment cancels the spin, so americium may really have no moment.", "r²SCAN puts the filled 5f levels of americium too high and the empty ones too low, so the real gap may be much wider than r²SCAN's, as it was by 1.5 to 2 eV in our tests of three dioxides.", "The ground state's two gaps alone don't show whether spin–orbit coupling has inverted the bands.", "With spin–orbit coupling a gap in r²SCAN is usually too narrow, unless the bands are inverted, so it needn't be nearer the real one than the gap without.", "r²SCAN can choose the wrong magnetic order, or give one to a crystal that really has none."], "caution": "The crystal's structure or ground state is in some doubt; see the notes after the results.", "structure": {"cell": {"a": 9.785, "b": 3.928, "c": 10.215, "beta": 106.64}, "sites": [["Am", "4i", 0.22, 0, 0.2044], ["Ti", "4i", 0.3795, 0, 0.5641], ["O", "4i", 0.1682, 0, 0.4397], ["O", "4i", 0.3536, 0, 0.7386], ["O", "4i", 0.4234, 0, 0.3805], ["Cl", "4i", 0.1121, 0, 0.9]], "relaxed_in": "r²SCAN", "starting_structure": "a guess, made by putting other elements into another crystal's structure, with its cell estimated from like compounds, by learned potentials and a fit to DFT's volumes"}, "values": {"sites": {"Am": {"Vzz_1e21_V_per_m2": null}, "Ti": {"Vzz_1e21_V_per_m2": 4.21, "asymmetry": 0.31, "isotope": "49Ti", "quadrupole_coupling_size_MHz": 25.2, "highest_NQR_line_MHz": 5.34}, "O1": {"Vzz_1e21_V_per_m2": 2.3, "asymmetry": 0.15, "isotope": "17O", "quadrupole_coupling_size_MHz": 1.42, "highest_NQR_line_MHz": 0.425}, "O2": {"Vzz_1e21_V_per_m2": 0.83, "asymmetry": 0.65, "isotope": "17O", "quadrupole_coupling_size_MHz": 0.516, "highest_NQR_line_MHz": 0.145}, "O3": {"Vzz_1e21_V_per_m2": -0.96, "asymmetry": 0.02, "isotope": "17O", "quadrupole_coupling_size_MHz": 0.596, "highest_NQR_line_MHz": 0.179}, "Cl": {"Vzz_1e21_V_per_m2": 2.72, "asymmetry": 0.46, "Vzz_axis": "towards a neighbouring O", "isotope": "35Cl", "quadrupole_coupling_size_MHz": 5.37, "highest_NQR_line_MHz": 2.78}}}, "ground_state": {"method": "r²SCAN", "program": "dft", "energy_above_hull_meV_per_atom": 0, "magnetic_order": "ferromagnetic", "kind_of_order_is_decided_in_this_method": false}, "notes_on_the_results": {"notes": ["In 10²¹ V/m², Vzz comes out as −31.8 (asymmetry 0.73) at Am. That isn't given as a value, since the f shell may be partly filled, and this calculation can't be relied on for which of its orbitals are filled.", "By Löwdin's projections, Cl's p orbital along the axis of Vzz holds 1.77 electrons, and the two across it 1.81 each on average. These counts move charge from anions to cations, so they compare only between sites with like neighbours, and to about 0.03 electron. In our tests an imbalance of under 0.2 electron followed the gradient poorly.", "The remaining notes are on the crystal's structure and ground state.", "The magnetic order is undecided, since the lowest states are too close to rank with confidence.", "The gap depends on the order: in r²SCAN and on the same k-points, another state, with opposed spins and no net moment, has a gap that is 0.10 eV wider."]}, "run_times": {"this_property": ["r²SCAN single point with electric field gradients (12 atoms, 200 k-points, spin-polarised): 37 s on 16 vCPUs (Intel Xeon).", "r²SCAN single point (12 atoms, 200 k-points, spin-polarised): 48 s on 16 vCPUs (Intel Xeon).", "Together these used 23 vCPU-minutes."]}}